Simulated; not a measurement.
{"formula": "SmFeO3", "space_group": "Pnma", "property": "relaxed structure and ground state", "method": {"name": "r²SCANh", "program": "our DFT code", "in_general": "The crystal is relaxed with density functional theory in our DFT code, a plane-wave PAW code, using r²SCANh, a hybrid of r²SCAN with a tenth of exact exchange, with spin. DFT starts from a learned potential's guess (PET-MAD or PET-OMat) where that lies near the starting structure, and from the starting structure too where the guess goes far. A few collinear magnetic orders are tried wherever a moment survives, and the relaxation keeps the starting symmetry unless such an order lowers it. All this is at 0 K, for perfectly ordered crystals, without zero-point energy, spin–orbit coupling, a Hubbard U or long-range dispersion forces. Here r²SCAN relaxes each crystal first and searches its magnetic orders. r²SCANh then relaxes it again on a coarser k-mesh, and its energy is corrected to the usual mesh by the change that r²SCAN shows between the two. That leaves an error of about 2 meV per atom in an insulator, and up to 20 in a metal. Where both functionals give a crystal no moments and a gap of over 0.15 eV, and r²SCAN shows that the coarser mesh displaces its structure, that is corrected in the same way.", "caveats": ["Sm's empty 4f level may really lie below the conduction band, and narrow the gap.", "Holding 4f in the core can leave false steps in formation energy against La and Lu, which keep it in the valence. We haven't measured them in r²SCANh. A frozen 4f shell overstates the lanthanides' contraction. In our r²SCAN tests against measured cells, insulators' volumes were typically 2% too large with Pr or Nd and 1 to 2% too small with Dy to Tm, against 0.5% too large with Y, La or Lu.", "Our PAW files hold the 4f electrons of Sm in the core, as those of a trivalent ion, so its 4f moments and levels are left out unless a method treats that shell by name."]}, "notes": ["Sm is calculated as trivalent, with its 4f electrons held in the core, so their moment and levels are left out. Its PAW file is pslibrary's, regenerated by Quantum ESPRESSO 7.5's atomic code with an added f projector that was set by agreement with VASP."], "structure": {"cell": {"a": 5.61, "b": 7.681, "c": 5.367}, "sites": [["Sm", "4c", 0.0611, 0.25, 0.5155], ["Fe", "4a", 0, 0, 0], ["O", "4c", 0.4705, 0.25, 0.4039], ["O", "8d", 0.2012, 0.5504, 0.2997]], "relaxed_in": "r²SCANh", "starting_structure": "a measured one from the Crystallography Open Database", "before_relaxation": {"space_group": "Pnma", "cell": {"a": 5.592, "b": 7.706, "c": 5.398}, "sites": [["Sm", "4c", 0.0555, 0.25, 0.5147], ["Fe", "4a", 0, 0, 0], ["O", "4c", 0.474, 0.25, 0.408], ["O", "8d", 0.199, 0.545, 0.303]]}}, "values": {"volume_Å3_per_atom": 11.56, "density_g_per_cm3": 7.3, "band_gap_eV": 3.06, "least_direct_gap_eV": 3.06, "magnetic_order_without_4f_moments": "antiferromagnetic", "net_spin_moment_without_4f_moments_μB_per_formula_unit": 0.0, "largest_atomic_spin_moment_without_4f_moments_μB": 3.92}, "measured": ["Measured at an unlisted temperature: a = 5.592 Å, b = 7.706 Å and c = 5.398 Å (Sangaletti et al., Journal of the European Ceramic Society 21, 719, 2001; COD 1526441). The relaxed volume is 0.6% smaller. In the measured cell, the relaxed fractional coordinates put every atom within 0.05 Å of its measured place."], "notes_on_the_results": {"notes": ["Relaxed SmFeO₃: space group Pnma, 20 atoms in the primitive cell, 11.56 Å³ per atom, 7.30 g/cm³", "Neighbours: Sm has 8 O at 2.31 to 2.70 Å [1 more O at 3.16 Å]. Fe has 6 O (4 at 2.00 and 2 at 2.03 Å) [FeO₆ octahedron]. O1 has 2 Fe at 2.00 Å (149° apart) and 2 Sm at 2.31 and 2.37 Å. O2 has 2 Fe at 2.00 and 2.03 Å (149° apart) and 3 Sm (1 at 2.35, 1 at 2.54 and 1 at 2.70 Å). The shortest Sm–Fe distance is 3.12 Å, Sm–Sm 3.77 Å and Fe–Fe 3.84 Å.", "Formation energy: −2.880 eV per atom, from rhombohedral Sm (space group R-3m), ferromagnetic bcc Fe (space group Im-3m) and O₂ molecules.", "Holding 4f in the core can leave false steps in formation energy against La and Lu, which keep it in the valence. We haven't measured them in r²SCANh. A frozen 4f shell overstates the lanthanides' contraction. In our r²SCAN tests against measured cells, insulators' volumes were typically 2% too large with Pr or Nd and 1 to 2% too small with Dy to Tm, against 0.5% too large with Y, La or Lu. Sm's empty 4f level may really lie below the conduction band, and narrow the gap.", "Magnetism: antiferromagnetic, with no net moment. Spins are opposed in all of the Fe–Fe pairs at 3.84 Å and in all at 3.88 Å. The spins form alternating (110) layers, 2.3 Å apart. The pairs that O bridges at over 140° are Fe–O–Fe at 3.84 Å (149°) and 3.88 Å (149°), all opposed. The moments within atomic spheres, whose radii are about 0.4 of each atom's shortest bond and so grow with it, are Fe ±3.92 μB. Sm's 4f moment is left out, since its 4f electrons are held in the core. r²SCAN searched the magnetic orders from 18 collinear starts, and its best with opposed spins was then relaxed in r²SCANh, as were parallel spins. In r²SCANh it lies 227 meV per Fe below them. On r²SCANh's own k-mesh, which can miss the band edges, the parallel state's gap is 1.51 eV, against this one's 3.06. In r²SCAN itself, the best order with opposed spins lies 290 meV per Fe below parallel spins.", "r²SCAN had relaxed the crystal to 11.61 Å³ per atom.", "Band gap (r²SCANh): 3.06 eV, direct, at the zone-boundary point k = (0, 0.5, 0.5). On this structure r²SCAN's gap is 1.66 eV, and direct. Here k is in the reciprocal axes of the conventional cell."]}, "run_times": {"this_calculation": ["Our DFT code, r²SCAN single point, 23 runs: from 10 s (20 atoms, 72 k-points, light settings) to 4.1 min (40 atoms, 36 k-points, spin-polarised, light settings) on 4 vCPUs, summing to 23 min.", "Our DFT code, r²SCAN single point, 5 runs (spin-polarised): from 7 s (20 atoms, 72 k-points, light settings) to 30 s (20 atoms, 180 k-points) on 16 vCPUs, summing to 84 s.", "Our DFT code, r²SCAN relaxation (20 atoms, 90 k-points, spin-polarised, 5 steps): 4 s on one H100 GPU.", "Our DFT code, r²SCAN relaxation (20 atoms, 36 k-points, spin-polarised, 6 steps): 35 s on 4 vCPUs (Intel Xeon Platinum 8259CL).", "Our DFT code, r²SCANh single point, 4 runs (20 atoms, 24 k-points, spin-polarised): 91 s to 2.9 min each on 16 vCPUs, summing to 8.6 min.", "Our DFT code, PBEsol+U single point, 2 runs (20 atoms, 18 k-points, spin-polarised): 11 s each on 4 vCPUs (AMD EPYC).", "Our DFT code, r²SCANh relaxation, 2 runs (20 atoms, 24 k-points, spin-polarised, 4 steps): 5.5 to 7.3 min each on 16 vCPUs.", "Our DFT code, r²SCAN single point with band energies, 2 runs (20 atoms, 180 k-points, spin-polarised): 24 s (bands at 20 k-points) and 39 s (bands at 102 k-points) on 16 vCPUs (Intel Xeon).", "Our DFT code, r²SCANh single point with band energies (20 atoms, 32 k-points, bands at 1 k-point, spin-polarised): 3.2 min on 16 vCPUs (Intel Xeon).", "Together these used 8.8 vCPU-hours and 4 s of an H100."]}}